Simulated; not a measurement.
{"formula": "YCu2Se3", "space_group": "C2/m", "property": "electric field gradients and quadrupole couplings", "method": {"name": "r²SCAN", "program": "dft", "known_error": "In our tests on 74 crystals, 83 quadrupole couplings of various elements lay typically 10% from the measured ones, and within 25% four times in five, though small ones can be far off."}, "notes": ["The gradients are for atoms at rest. Vzz is the tensor's principal value of largest size. A coupling is the size of eQVzz/h, for the isotope's tabulated quadrupole moment Q (Stone, IAEA, INDC(NDS)-0833, 2021). A site's number counts its element's sites in the structure's order."], "caution": "Some of these results are doubtful; see the notes after them.", "values": {"sites": {"Y": {"Vzz_1e21_V_per_m2": -1.06, "asymmetry": 1.0}, "Cu1": {"Vzz_1e21_V_per_m2": -3.02, "asymmetry": 0.19, "Vzz_axis": "at 12° to its shortest bond (to Se)", "isotope": "63Cu", "quadrupole_coupling_size_MHz": 16.1, "highest_NQR_line_MHz": 8.09}, "Cu2": {"Vzz_1e21_V_per_m2": -1.49, "asymmetry": 0.37, "Vzz_axis": "at 81° to its shortest bond (to Se)", "isotope": "63Cu", "quadrupole_coupling_size_MHz": 7.91, "highest_NQR_line_MHz": 4.04}, "Se1": {"Vzz_1e21_V_per_m2": -13.7, "asymmetry": 0.98}, "Se2": {"Vzz_1e21_V_per_m2": -10.6, "asymmetry": 0.25}, "Se3": {"Vzz_1e21_V_per_m2": -13.3, "asymmetry": 0.79}}}, "structure": {"cell": {"a": 20.595, "b": 3.971, "c": 6.848, "beta": 99.63}, "sites": [["Y", "4i", 0.1511, 0, 0.0038], ["Cu", "4i", 0.2091, 0, 0.4248], ["Cu", "4i", 0.4499, 0, 0.8273], ["Se", "4i", 0.0919, 0, 0.3507], ["Se", "4i", 0.2569, 0, 0.7691], ["Se", "4i", 0.4316, 0, 0.172]], "relaxed_in": "r²SCAN", "starting_structure": "a calculated one from the Alexandria database"}, "ground_state": {"method": "r²SCAN", "program": "dft", "energy_above_hull_meV_per_atom": 90, "magnetic_order": "none"}, "notes_on_the_results": {"notes": ["By Löwdin's projections, Cu1's d orbitals hold 9.76 electrons, and dxy + dx²−y² − (dxz + dyz)/2 − dz² is +0.02, with z along the axis of Vzz; Cu2's d orbitals hold 9.67 electrons, and dxy + dx²−y² − (dxz + dyz)/2 − dz² is −0.05, with z along the axis of Vzz. These counts move charge from anions to cations, so they compare only between sites with like neighbours, and to about 0.03 electron. A positive imbalance makes Vzz more positive, but uneven p orbitals, which aren't counted, often outweigh it.", "At Y, Se1, Se2 and Se3, a coarser mesh of k-points may change the gradient by up to a quarter, or by 0.04 × 10²¹ V/m² where it is small.", "Where the asymmetry is near 1, Vzz's sign and axis say little."]}, "run_times": {"this_property": ["r²SCAN single point with electric field gradients, 2 runs (12 atoms): 20 s (360 k-points) and 28 s (800 k-points) on 16 vCPUs.", "r²SCAN single point (12 atoms, 360 k-points): 24 s on 16 vCPUs (Intel Xeon).", "Together these used 19 vCPU-minutes."]}}